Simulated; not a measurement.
{"formula": "TaNb2Mo", "space_group": "P4/mmm", "property": "orbital make-up of the electronic states", "method": {"name": "r²SCAN, with Löwdin's projections of the states", "program": "our DFT code", "known_error": "In our tests on 61 crystals, our DFT code and VASP agreed within 0.05 eV on a centre and 1 point on a share nine times in ten, but another choice of orbitals often changes a share by 10 to 60% of itself, and typically moves a centre by 0.1 eV, or by 0.3 for an early metal's d and 0.7 for a metal's p."}, "notes": ["Our DFT code projects the states on free atoms' orbitals, made orthogonal by Löwdin's method, and our own script averages over energy, so counts and shares are approximate.", "A shell's centre is the mean energy of the middle 80% of its filled states, over all its element's atoms, and its marks are the means around their 10% and 90% points. Its count includes its share of the bonds, so a formally empty shell has one too.", "Energies are from the Fermi level, and states are counted down to −17 eV. A shell may have gaps between its marks, so its centre is a mean and needn't be a level. Weight in a distant band can pull a mark far out, and the centre too.", "Densities of states are of both spins, and are converged to about 5%, except beside narrow peaks and in dips. Those at the Fermi level are averaged over about 0.1 eV, so beside a steep edge they take in its tail.", "The rest of the states lies in shells that aren't named, such as most elements' outer s, or in no orbital, as between the atoms. Most metals' empty p shells aren't projected on, so their neighbours' counts and shares take in part of that weight.", "These states are calculated without spin–orbit coupling, which would split Ta 5d."], "caution": "The crystal's structure or ground state is in some doubt; see the notes after the results.", "structure": {"cell": {"a": 3.243, "c": 6.59}, "sites": [["Ta", "1a", 0, 0, 0], ["Nb", "2h", 0.5, 0.5, 0.2598], ["Mo", "1b", 0, 0, 0.5]], "relaxed_in": "r²SCAN", "starting_structure": "a calculated one from the Alexandria database"}, "values": {"filled_shells": {"Ta 5d": {"electrons_per_atom": 3.9, "centre_eV": -1.7, "lower_mark_eV": -3.5, "upper_mark_eV": -0.3}, "Nb 4d": {"electrons_per_atom": 4.2, "centre_eV": -1.86, "lower_mark_eV": -3.7, "upper_mark_eV": -0.4}, "Mo 4d": {"electrons_per_atom": 5.3, "centre_eV": -1.88, "lower_mark_eV": -3.6, "upper_mark_eV": -0.4}}, "states_at_the_fermi_level_per_eV_per_atom": 1.05, "mean_states_per_eV_per_atom_in_ranges_from_the_fermi_level": {"−1.5 to 0 eV": 1.33, "−0.3 to 0 eV": 1.33, "0 to 0.3 eV": 0.79, "0 to 1.5 eV": 0.52}, "shares_at_the_fermi_level_percent": {"Nb 4d": 40, "Ta 5d": 25, "Mo 4d": 20, "the rest": 15}, "states_at_the_fermi_level_per_eV_per_atom_of_its_element": {"Ta 5d": 1.05, "Nb 4d": 0.84, "Mo 4d": 0.84}}, "ground_state": {"method": "r²SCAN", "program": "our DFT code", "energy_above_hull_meV_per_atom": 31, "magnetic_order": "none"}, "notes_on_the_results": {"notes": ["Within 1.5 eV of the Fermi level the density of states, per eV and atom and averaged over about 0.1 eV, is highest (1.73) at −0.40 eV. It stays above half of that from −2.12 to +0.08 eV, which reaches beyond those 1.5 eV. Within 1.5 eV of the Fermi level it is lowest (0.39) at +1.20 eV.", "The remaining notes are on the crystal's structure and ground state.", "Another structure of this formula, one from Alexandria in space group I4/mmm, lies 8 meV per atom below the crystal."]}, "run_times": {"this_property": ["Our DFT code, r²SCAN single point with density of states (4 atoms, 726 k-points, 4,000-point k-mesh for the density of states): 13 s on 4 vCPUs (AMD EPYC)."]}}